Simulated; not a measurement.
{"material": "amorphous Sb₂₇Se₃₈Te₃₅", "family": "infrared chalcogenide glasses", "design": {"base": "Sb", "second": "Se", "second_percent": 38, "third": "Te", "third_percent": 35, "fourth": null, "fourth_percent": 0}, "nominal_atomic_percent": {"Sb": 27.0, "Se": 38.0, "Te": 35.0}, "method": "One cell of this glass. A learned potential (a NEP) made a melt of about 100 atoms at 1400 K. The DFT code then cooled it on r²SCAN+rVV10's own forces, from 1200 to 300 K at 14 K/ps under 0.3 GPa, at Γ, with large-core PAW datasets, a cutoff of 300 eV, a smearing of 0.15 eV, steps of 10 fs and a loose convergence of the electrons. It then relaxed the atoms and the volume at 0 K, with its usual datasets. One cell's values scatter about the glass's. The load was chosen to bring six trial glasses near their measured densities when a learned potential cooled them. So fast a quench leaves more disorder than a real glass has, and the composition may really crystallise or unmix. The DFT code calculated the cells in r²SCAN+rVV10 at Γ, without spin. A cell counts as relaxed if no force is over 0.15 eV/Å. A learned potential proposes how the ions follow a strain or a field, and directions in which it slides are pinned. That can leave one cell's modulus a fifth too high. The moduli are Voigt's averages, an upper bound. Neighbours are counted within 0.4 Å of the sum of their covalent radii but not across four-membered rings, and their means are over the atoms. The mean bond length averages each kind of bond's median. The formation energy is from the elements' crystals, in the same build and at the same cutoff but on their own k-meshes, with no correction. The electrons' responses are plain r²SCAN's. ε∞ and the Born charges are by perturbation theory, on a shifted 2×2×2 mesh. The spectrum is the DFT code's, of independent electrons on a 2×2×2 mesh, with the empty bands raised by HSE06's shift. Tauc's line is fitted where α is 100,000 to 400,000 per cm. The index is at 1550 nm, from that spectrum alone. The index leaves out the defects' absorption, below the Tauc gap or under 0.25 eV in r²SCAN. From that cut up to the foot of the range of Tauc's fit, or to 0.2 eV above the cut if that is higher, ε₂ is capped by a curve of Tauc's form, (1 − cut/E)², which is scaled to meet the spectrum there, so that ε₂ falls to zero with no step. That shape is a choice. The cut, and the share of ε₂ that the cap keeps, are the whole glass's. A nearly gapless cell's index can be a fifth from the others'. In plain r²SCAN this cell's gap is 0.95 eV at Γ, but 0.78 eV on the spectrum's mesh, so a gap at Γ overstates its band gap.", "check_against_measurements": "None of these values has been checked against measurements.", "atoms_in_the_cell": {"Sb": 26, "Se": 37, "Te": 34}, "density_g_per_cm3": 5.256, "youngs_modulus_gpa": null, "mean_coordination": 2.412, "mean_bond_length_angstrom": 2.692, "formation_energy_ev_per_atom": -0.053, "static_dielectric_constant": 28.061, "refractive_index": 3.551, "tauc_gap_ev": 1.101, "bulk_modulus_gpa": null, "shear_modulus_gpa": null, "electronic_dielectric_constant": 11.975, "hse06_gap_between_levels_at_gamma_ev": 1.307, "failures": [], "structure_relaxed_by_dft": {"cubic_cell_side_angstrom": 14.879, "positions_angstrom": {"Sb": [[5.008, 2.94, 2.796], [7.31, 3.357, 14.588], [12.69, 11.835, 10.83], [1.328, 4.07, 7.755], [7.937, 7.06, 7.947], [4.125, 13.317, 4.803], [8.009, 13.262, 5.559], [5.702, 14.87, 8.144], [7.356, 13.938, 12.852], [10.766, 5.483, 1.011], [10.158, 9.348, 1.131], [11.618, 7.237, 6.006], [7.043, 10.149, 12.821], [9.081, 13.138, 1.738], [14.532, 3.703, 11.159], [11.388, 7.413, 10.011], [14.042, 10.325, 14.67], [13.767, 6.751, 13.267], [11.954, 14.274, 4.033], [4.043, 7.131, 1.3], [8.6, 2.954, 8.711], [4.766, 5.594, 9.007], [5.894, 10.102, 3.296], [1.753, 11.029, 10.262], [7.29, 6.599, 14.831], [4.078, 6.792, 5.404]], "Se": [[4.711, 9.016, 12.684], [3.207, 2.737, 6.551], [9.306, 8.881, 9.284], [12.855, 8.628, 1.402], [8.155, 5.277, 9.875], [5.91, 12.793, 3.003], [9.276, 0.089, 3.614], [3.556, 9.874, 1.56], [5.685, 8.033, 8.842], [0.143, 12.267, 11.897], [9.212, 10.864, 3.145], [6.31, 12.096, 14.39], [6.18, 2.273, 9.326], [1.99, 3.164, 10.082], [9.54, 12.64, 13.193], [5.725, 6.95, 3.305], [2.461, 6.418, 8.091], [11.573, 5.666, 8.071], [8.982, 3.69, 1.666], [5.843, 0.439, 5.513], [3.995, 1.517, 13.085], [4.044, 12.787, 11.887], [9.643, 7.304, 2.613], [14.546, 6.279, 10.792], [9.652, 6.444, 13.721], [11.821, 0.859, 14.846], [14.341, 4.67, 14.665], [1.818, 6.597, 2.487], [6.677, 1.311, 1.188], [8.19, 14.072, 8.08], [0.236, 1.257, 13.234], [10.734, 2.707, 5.642], [7.305, 9.14, 0.394], [4.475, 4.304, 0.732], [5.642, 5.045, 6.59], [2.247, 13.062, 14.666], [2.185, 13.103, 8.726]], "Te": [[12.819, 2.783, 9.058], [6.09, 6.912, 12.245], [11.475, 3.033, 13.373], [3.008, 0.857, 2.647], [8.323, 3.528, 5.947], [11.408, 14.194, 7.533], [12.329, 9.479, 8.318], [1.057, 8.448, 13.737], [14.281, 2.5, 5.202], [10.815, 12.103, 5.799], [0.163, 13.454, 3.737], [9.012, 2.208, 12.485], [6.27, 12.552, 10.56], [2.51, 4.76, 4.179], [14.692, 2.525, 2.501], [4.746, 11.506, 7.088], [11.902, 12.93, 1.505], [11.404, 14.136, 11.901], [0.253, 9.386, 8.381], [13.789, 0.467, 10.272], [13.881, 9.881, 3.925], [2.927, 14.787, 10.789], [0.322, 11.602, 5.883], [14.134, 13.619, 7.997], [1.683, 3.212, 14.058], [14.261, 7.399, 5.035], [11.954, 9.905, 12.801], [1.628, 0.741, 5.536], [4.23, 14.764, 0.154], [0.131, 14.396, 0.227], [11.949, 2.061, 2.23], [11.881, 4.715, 4.509], [3.174, 10.226, 4.105], [7.049, 10.3, 6.115]]}}, "notes_on_the_results": {"why_null": "Values of youngs_modulus_gpa, bulk_modulus_gpa and shear_modulus_gpa that aren't known to be sound are left out."}, "run_times": ["melt and quench on a learned NEP in LAMMPS, and an anneal on PET-MAD-S 1.6, of which only 4 hot melts are used here, 6 runs (97 to 103 atoms): 1,149 to 1,258 s each on 4 vCPUs (AMD EPYC).", "r²SCAN+rVV10 dynamics in the DFT code, for one of a quench's four stages, 16 runs (97 to 103 atoms): 192 to 333 s each on one H100.", "r²SCAN+rVV10 relaxation, 4 runs (97 to 103 atoms): 354 to 812 s each on 8 vCPUs (Intel Xeon).", "r²SCAN optical spectrum and HSE06 levels in the DFT code, 4 runs (97 to 103 atoms): 133 to 962 s each on 16 vCPUs (AMD EPYC, Intel Xeon).", "r²SCAN+rVV10 elastic constants in the DFT code, with the ions' moves proposed by the learned potential PET-MAD-S 1.6, 4 runs (97 to 103 atoms): 232 to 401 s each on 16 vCPUs (AMD EPYC, Intel Xeon).", "r²SCAN response to a field in the DFT code, 4 runs (97 to 103 atoms): 24 to 29 s each on one H100.", "r²SCAN+rVV10 force constants in the DFT code, along moves proposed by the learned potential PET-MAD-S 1.6, 4 runs (97 to 103 atoms): 155 to 253 s each on 16 vCPUs (AMD EPYC, Intel Xeon)."]}